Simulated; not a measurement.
{"formula": "La8AsSe4S3", "space_group": "R-3m", "property": "Bader charges", "method": {"name": "r²SCAN+rVV10, with Bader's analysis of the density", "program": "our DFT code", "known_error": "In our tests on over 100 crystals, our DFT code's and VASP's mean charges of an element differed by 0.01 e in the median, and by about 0.3 e at most, in perchlorates, where our DFT code's match a calculation with all the electrons."}, "notes": ["A Bader charge is not an oxidation state: in a salt it's usually smaller, and in an alloy it also counts how the atoms share the space.", "Our own script averages the atoms' charges, and gives any maximum of the density on a bond between two like atoms of a non-metal or metalloid to those atoms.", "Electrons between the atoms, as in an electride, count as an atom's unless the density has a maximum there."], "structure": {"cell": {"a": 8.479, "c": 20.988}, "sites": [["La", "6c", 0, 0, 0.2562], ["La", "18h", 0.1646, 0.8354, 0.5884], ["As", "3a", 0, 0, 0], ["Se", "3b", 0, 0, 0.5], ["Se", "9d", 0.5, 0, 0.5], ["S", "9e", 0.5, 0, 0]], "relaxed_in": "r²SCAN+rVV10", "starting_structure": "a calculated one from the Alexandria database"}, "values": {"mean_charges_e": {"La": 1.57, "As": -1.84, "Se": -1.47, "S": -1.61}, "mean_basin_volumes_Å3": {"La": 23.1, "As": 33.2, "Se": 33.0, "S": 28.4}}, "ground_state": {"method": "r²SCAN+rVV10", "program": "our DFT code", "energy_above_hull_meV_per_atom": 4, "magnetic_order": "none"}, "run_times": {"this_property": ["Our DFT code, r²SCAN+rVV10 single point with Bader charges (16 atoms, 8×8×8 k-mesh): 33 s on 16 vCPUs (AMD EPYC)."]}}